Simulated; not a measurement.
{"formula": "Sr2Ag3Zn4Al", "space_group": "P-4m2", "property": "plasma frequency and Fermi velocity", "method": {"name": "r²SCAN", "program": "The DFT code and BoltzTraP2 26.3.1", "known_error": "In our tests on 28 metals, its plasma frequencies missed the measured ones by 13% in the median and were mostly too high, most of all in the magnets Fe and FeSn, at 1.7 and 2.6 times the measured."}, "notes": ["BoltzTraP2 interpolated the bands from 594 irreducible k-points. The sums over the Fermi surface are at 300 K, without spin–orbit coupling. The plasma frequency is Drude's, unscreened. All electrons are taken to have one mean free path λ, which isn't calculated. Correlations that make electrons heavier are left out."], "values": {"plasma_frequency_eV": 4.92, "rms_fermi_velocity_1e5_m_per_s": 6.11, "resistivity_times_mean_free_path_1e-16_ohm_m2": 13.9, "lowest_plasma_frequency_eV": 3.94, "highest_plasma_frequency_eV": 5.35, "resistivity_times_mean_free_path_along_best_axis_1e-16_ohm_m2": 11.6, "resistivity_times_mean_free_path_along_worst_axis_1e-16_ohm_m2": 23.0}, "structure": {"cell": {"a": 4.375, "c": 11.192}, "sites": [["Sr", "2g", 0, 0.5, 0.2483], ["Ag", "1a", 0, 0, 0], ["Ag", "2g", 0, 0.5, 0.6331], ["Zn", "1c", 0.5, 0.5, 0.5], ["Zn", "1d", 0, 0, 0.5], ["Zn", "2g", 0, 0.5, 0.8693], ["Al", "1b", 0.5, 0.5, 0]], "relaxed_in": "r²SCAN", "starting_structure": "a calculated one from the Alexandria database"}, "ground_state": {"method": "r²SCAN", "program": "dft", "energy_above_hull_meV_per_atom": 56, "magnetic_order": "none"}, "notes_on_the_results": {"notes": ["The plasma frequency is 5.35 eV in the ab plane and 3.94 along c, with a root mean square of 4.92. On their own k-mesh, these sums have 0.53 states per eV and atom at the Fermi level.", "The resistivity times λ is 11.6 × 10⁻¹⁶ Ω m² in the ab plane and 23.0 along c, with a harmonic mean of 13.9."]}, "run_times": {"this_property": ["r²SCAN single point with band energies (10 atoms, 200 k-points, bands at 50 k-points): 28 s on 4 vCPUs (AMD EPYC).", "r²SCAN single point with band energies, 6 runs (10 atoms, 200 k-points): from 14 s (bands at 105 k-points) to 36 s (bands at 320 k-points) on 16 vCPUs (AMD EPYC), summing to 2.6 min.", "BoltzTraP2, band interpolation and Boltzmann transport, 4 runs (10 atoms): from 5 s (9 bands, 50 irreducible k-points) to 13 s (10 bands, 594 irreducible k-points) on 4 vCPUs (AMD EPYC), summing to 38 s.", "Together these used 46 vCPU-minutes."]}}